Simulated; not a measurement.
{"what": "the N 1s XPS line, atom by atom", "series": ["the N 1s line in this stack, by the atom's bonds and depth, with typical atoms of the commonest and the most unlike bondings", "the N 1s line of N in each bonding at an interface, from that of the GaN there, by the stack"], "stack": "HfO₂ on GaN(0001)", "model": "The clean cell has 263 atoms and is 11.5 × 11.5 Å in the plane. It repeats 13 Å of GaN and 10 Å of amorphous HfO₂, with no vacuum. The cell is a periodic stack of 13 Å of GaN(0001), at its own r²SCAN lattice in the plane, and 10 Å of amorphous HfO₂, of about 9.7 g/cm³. The channel's two faces have 14 Ga–O, 12 N–Hf, 3 N–H and 1 Ga–H bonds. The film has just enough oxygen to close every shell. The learned potentials NEP89 and PET-MAD melted the film and cooled it over about 110 ps, with restraints that kept the faces' chosen bonds, the layers and a small dipole, and kept it from crystallising. It was chosen from several such quenches for a clean gap and a weak field in the channel, in r²SCAN. r²SCAN made and undid 12 defects in it, to let it settle, and relaxed its atoms and its period. A real interface has many local structures, and this is only one model.", "method": "XPS binding energies by ΔSCF in VASP 6.6.1, with plane waves to 420 eV and PAW potentials, in the screened hybrid HSE06, the meta-GGA r²SCAN and the GGA PBEsol, each self-consistent. A binding energy is the total energy with one core electron taken from one atom, less the ground state's, with the atoms held. The valence electrons relax about the hole. The hole is spherical and has no spin, and the other core electrons are frozen, so there are no multiplets, spin–orbit splittings, satellites or widths. The structures were relaxed beforehand in our DFT code's HSE06. The runs have the one k-point (¼, ¼, ¼). The electron leaves the cell, and the hole's periodic images are removed by this study's own solution of Komsa and Pasquarello's model, with the layers' calculated optical permittivities. That leaves a lone hole at its nearest interface, with the thick layer on each side going on for ever, and with any layer of under 8.5 Å between them as it is. No layer has free carriers. The PAW files are Ga_d, H, Hf_sv_GW, N and O. VASP's warning from BRMIX comes once, as a charged cell's run starts from neutral atoms' densities, and is harmless there. Where mixing didn't settle, a run went on by direct minimisation, and any error from FEXCP is that first try's.", "known_errors": "Against measurements, this study's HSE06 values (r²SCAN's at metals) were off on average by 0.32 eV (28.4%) in 55 shifts of atoms at interfaces or defects (with the right sign in 50 of the 51 of 0.3 eV or more), 0.33 eV (12.1%) in 16 shifts between layers (with the right sign in 16 of the 16 of 0.3 eV or more) and 0.42 eV (42% of a typical shift of 1 eV) in 38 lines counted from another element's or from a metal's Fermi level. Our marks are 25% with nine right signs in ten for each of the first two groups, and 0.5 eV for the third. By those, the first misses. Without GeO₂'s values, whose miss led us to change Ge's PAW file, the first group was 0.29 eV (26.6%) off, and the first misses. 49 more measured values have no calculated one. A measured peak's assignment to a bonding is itself often inferred, and some were measured on another shell, as Ga's and Ge's 3d. As a test of the frozen core, HSE06's shifts between gas molecules were set against all-electron ΔSCF in PySCF: N 1s was, on average over 5 shifts, 0.07 eV (2%) off. In r²SCAN, a cell of twice the area moved six shifts in three clean stacks by up to 0.04 eV (4% of a shift of 1 eV), and a 4 × 4 mesh of k-points by up to 0.01. A shift between two layers includes this model's interface dipole. Its error can only be judged from the band offsets, which have the functional's own error too. In our DFT code's HSE06 its barrier for holes from GaN into amorphous HfO₂, at its (0001) face, is 0.45 eV (75%) over the median of 5 laboratories' measurements, which span 1.1 eV. In our DFT code's HSE06 its barrier for holes from GaN into amorphous HfO₂, at its (000-1) face, is 0.71 eV (51%) under one laboratory's measurement.", "conventions": "A shift is positive where the binding energy is higher, and counts from a layer's mean line in the clean stack: N 1s from that of the GaN. A mean line is that of the layer's regular inner atoms, with their mean initial state and the mean screening of up to three of them. A shift's initial-state part is that of the core's Kohn–Sham level in the ground state, and its final-state part is the rest, which comes from how the hole is screened. Each binding energy is calculated as a difference from the same line in a gas, and put on an absolute scale by the measured N 1s at 405.56 eV in NH₃ (as given in Huang, J. Chem. Theory Comput., 20, 7990, 2024). A shift uses no measured value. The valence edge of GaN is its bulk's, at the layer's middle in the clean stack, in each functional's own bands, and a crystal's includes spin–orbit coupling. Its distance from this cell's last filled level is our DFT code's, with r²SCAN's for PBEsol. A measurement from the Fermi level is higher by that level's height over the edge. An IAO charge is an atom's charge in our DFT code's intrinsic atomic orbitals, in HSE06, without the hole. Atoms keep their numbers in the clean stack. A depth counts from the plane that divides two layers, which an interface's own atoms can lie on either side of. Interface 1 is the Ga face, (0001), of GaN under HfO₂. Interface 2 is the N face, (000-1), of GaN under HfO₂.", "mean_lines": [{"line": "N 1s", "layer": "GaN", "inner_atoms": 45, "of_which_a_hole_counts_in_the_mean": 1, "shift_eV": "the zero", "N 1s binding energy from the valence edge of GaN, eV": {"HSE06": 395.26, "r²SCAN": 395.72, "PBEsol": 396.18}, "standard_deviation_of_their_initial_state_shifts_in_PBEsol_eV": 0.05, "slope_of_the_layer's_initial_state_shifts_along_z_in_PBEsol_eV_per_nm": 0.14, "part of the line that is screening by the other layers, in the continuum model, eV": 0.01}], "atoms_with_a_hole": [{"atom": "N131", "place": "1.6 Å into the GaN from interface 1", "bonds_angstrom": {"Ga145": 1.924, "Ga146": 1.949, "Ga116": 1.95, "Ga149": 1.959}, "iao_charge": -0.87, "N 1s shift, eV": {"HSE06": 0.09, "r²SCAN": 0.09, "PBEsol": 0.09}, "parts_of_PBEsol's_shift_eV": {"initial_state": 0.06, "final_state": 0.03}}, {"atom": "N5", "place": "0.9 Å into the GaN from interface 2", "bonds_angstrom": {"Ga23": 1.947, "Ga16": 1.953, "Ga19": 1.966, "Hf213": 2.287}, "iao_charge": -0.88, "N 1s shift, eV": {"HSE06": -0.34, "r²SCAN": -0.35, "PBEsol": -0.34}, "parts_of_PBEsol's_shift_eV": {"initial_state": -0.25, "final_state": -0.09}}, {"atom": "N15", "place": "1.1 Å into the GaN from interface 2", "bonds_angstrom": {"H168": 1.014, "Ga24": 1.948, "Ga30": 1.959, "Ga16": 1.982}, "iao_charge": -0.82, "N 1s shift, eV": {"HSE06": 0.74, "r²SCAN": 0.76, "PBEsol": 0.65}, "parts_of_PBEsol's_shift_eV": {"initial_state": 0.24, "final_state": 0.41}}, {"atom": "N68", "place": "6.2 Å into the GaN from interface 2", "bonds_angstrom": {"Ga81": 1.934, "Ga82": 1.943, "Ga53": 1.947, "Ga86": 1.947}, "iao_charge": -0.86, "N 1s shift, eV": {"HSE06": -0.01, "r²SCAN": -0.01, "PBEsol": -0.01}, "parts_of_PBEsol's_shift_eV": {"initial_state": -0.01, "final_state": 0.0}}], "agreement_of_the_functionals_on_those_shifts": {"margin": 0.1, "all methods": {"on_each_atom's_sign": {"agree": 2, "disagree": 0, "too_close_to_tell": 2}, "on_each_pair's_order": {"agree": 5, "disagree": 0, "too_close_to_tell": 1}}, "r²SCAN against HSE06": {"on_each_atom's_sign": {"agree": 2, "disagree": 0, "too_close_to_tell": 2}, "on_each_pair's_order": {"agree": 5, "disagree": 0, "too_close_to_tell": 1}, "mean_difference": 0.0025, "mean_absolute_difference_as_percent_of_the_mean_size": 2.5, "mean_absolute_difference_in_changes_between_atoms_as_percent_of_their_mean_size": 2.7}, "PBEsol against HSE06": {"on_each_atom's_sign": {"agree": 2, "disagree": 0, "too_close_to_tell": 2}, "on_each_pair's_order": {"agree": 5, "disagree": 0, "too_close_to_tell": 1}, "mean_difference": -0.0225, "mean_absolute_difference_as_percent_of_the_mean_size": 7.6, "mean_absolute_difference_in_changes_between_atoms_as_percent_of_their_mean_size": 8.1}}, "PBEsol's initial-state shifts of all the N atoms, with no hole": [{"layer": "GaN", "bonded_to": "four Ga", "atoms": 60, "mean_eV": 0.01, "range_eV": [-0.2, 0.41]}, {"layer": "GaN", "bonded_to": "three Ga and one H", "atoms": 3, "mean_eV": 0.11, "range_eV": [-0.2, 0.31]}, {"layer": "GaN", "bonded_to": "three Ga and one Hf", "atoms": 12, "mean_eV": -0.27, "range_eV": [-0.52, -0.04]}], "median minutes for one hole on 32 CPUs, with each functional starting from the last one's orbitals": {"PBEsol": 9.0, "r²SCAN": 6.9, "HSE06": 64.0}, "run_times": ["single points of the ground state in VASP, in PBEsol, then r²SCAN, then HSE06 (263 atoms): 7,825 s on 32 vCPUs (AMD EPYC).", "single points with a core hole in VASP, in PBEsol, then r²SCAN, then HSE06, 4 runs (263 atoms): 3,896 to 5,735 s each on 32 vCPUs (AMD EPYC, Intel Xeon)."]}